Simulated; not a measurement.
{"formula": "Ag3PdSc3O8", "space_group": "C2/m", "property": "orbital make-up of the electronic states", "method": {"name": "r²SCAN, with Löwdin's projections of the states", "program": "our DFT code", "known_error": "In our tests on 61 crystals, our DFT code and VASP agreed within 0.05 eV on a centre and 1 point on a share nine times in ten, but another choice of orbitals often changes a share by 10 to 60% of itself, and typically moves a centre by 0.1 eV, or by 0.3 for an early metal's d and 0.7 for a metal's p."}, "notes": ["Our DFT code projects the states on free atoms' orbitals, made orthogonal by Löwdin's method, and our own script averages over energy, so counts and shares are approximate.", "A shell's centre is the mean energy of the middle 80% of its filled states, over all its element's atoms, and its marks are the means around their 10% and 90% points. Its count includes its share of the bonds, so a formally empty shell has one too.", "What a shell has below the lowest energy that is counted, as in the 2s bands of N, O and F, is left out, so its count can be short.", "Energies are from the valence-band top, and states are counted down to −12 eV. A shell may have gaps between its marks, so its centre is a mean and needn't be a level. Weight in a distant band can pull a mark far out, and the centre too.", "The shares of the highest filled and the lowest empty state are means over any states that are degenerate with them. Those within 0.3 eV can differ, since a flatter band nearby can outweigh that state.", "The rest of the states lies in shells that aren't named, such as most elements' outer s, or in no orbital, as between the atoms. Most metals' empty p shells aren't projected on, so their neighbours' counts and shares take in part of that weight.", "The d shell of Sc is wide enough to take in part of the neighbours' states, so its weight in the filled states can be too high.", "The remaining notes are on the crystal's structure and ground state.", "r²SCAN puts Cu's and Ag's filled d levels too high, so such a compound's gap is typically 0.8 to 1.5 eV too narrow, and can close."], "structure": {"cell": {"a": 10.95, "b": 6.285, "c": 7.523, "beta": 124.53}, "sites": [["Ag", "2a", 0, 0, 0], ["Ag", "4e", 0.25, 0.25, 0], ["Pd", "2d", 0, 0.5, 0.5], ["Sc", "2c", 0, 0, 0.5], ["Sc", "4f", 0.25, 0.25, 0.5], ["O", "4i", 0.0998, 0, 0.3344], ["O", "4i", 0.4004, 0, 0.6601], ["O", "8j", 0.1451, 0.2582, 0.6685]], "relaxed_in": "r²SCAN", "starting_structure": "a calculated one from the Alexandria database"}, "values": {"filled_shells": {"Ag 4d": {"electrons_per_atom": 9.7, "centre_eV": -2.67, "lower_mark_eV": -4.3, "upper_mark_eV": -1.2}, "Pd 4d": {"electrons_per_atom": 7.9, "centre_eV": -3.81, "lower_mark_eV": -5.9, "upper_mark_eV": -0.8}, "Sc 3d": {"electrons_per_atom": 1.2, "centre_eV": -3.26, "lower_mark_eV": -5.3, "upper_mark_eV": -1.3}, "O 2p": {"electrons_per_atom": 5.0, "centre_eV": -2.98, "lower_mark_eV": -5.4, "upper_mark_eV": -0.9}}, "shares_within_0.3_eV_of_the_valence_band_top_percent": {"Ag 4d": 43, "O 2p": 38, "Pd 4d": 7, "Sc 3d": 2, "the rest": 11}, "shares_within_0.3_eV_of_the_conduction_band_bottom_percent": {"Pd 4d": 41, "O 2p": 40, "Sc 3d": 4, "Ag 4d": 3, "the rest": 13}, "shares_of_the_highest_filled_state_percent": {"Ag 4d": 55, "O 2p": 35, "the rest": 10}, "shares_of_the_lowest_empty_state_percent": {"Pd 4d": 42, "O 2p": 37, "Sc 3d": 5, "Ag 4d": 3, "the rest": 13}}, "ground_state": {"method": "r²SCAN", "program": "our DFT code", "energy_above_hull_meV_per_atom": 70, "magnetic_order": "none"}, "run_times": {"this_property": ["Our DFT code, r²SCAN single point with density of states (15 atoms, 5×5×5 k-mesh, 11×11×11 k-mesh for the density of states): 37 s on 16 vCPUs (AMD EPYC)."]}}